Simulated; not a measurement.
{"formula": "Li6Eu2P5", "space_group": "I4/mmm", "property": "plasma frequency and Fermi velocity", "method": {"name": "r²SCAN", "program": "The DFT code and BoltzTraP2 26.3.1", "known_error": "In our tests on 28 metals, its plasma frequencies missed the measured ones by 13% in the median and were mostly too high, most of all in the magnets Fe and FeSn, at 1.7 and 2.6 times the measured."}, "notes": ["BoltzTraP2 interpolated the bands from 106 irreducible k-points. The sums over the Fermi surface are at 300 K, without spin–orbit coupling. The plasma frequency is Drude's, unscreened. All electrons are taken to have one mean free path λ, which isn't calculated. Correlations that make electrons heavier are left out.", "These are the figures of the magnetic order that is given, and can change much with that order.", "The remaining notes are on the crystal's structure and ground state.", "r²SCAN puts Eu's filled 4f levels too high, which narrows the gap of a compound of divalent Eu or closes it, and its volume can be 5% too small. It also binds trivalent Eu too weakly, by about 0.6 eV for each Eu atom beyond its usual error, in our test against measurement.", "r²SCAN can choose the wrong magnetic order in a metal."], "caution": "The crystal's structure or ground state is in some doubt; see the notes after the results.", "values": {"plasma_frequency_eV": 1.47, "rms_fermi_velocity_1e5_m_per_s": 2.34, "resistivity_times_mean_free_path_1e-16_ohm_m2": 55.0, "lowest_plasma_frequency_eV": 1.06, "highest_plasma_frequency_eV": 1.64, "resistivity_times_mean_free_path_along_best_axis_1e-16_ohm_m2": 44.1, "resistivity_times_mean_free_path_along_worst_axis_1e-16_ohm_m2": 108, "spin_polarisation_of_current_percent": 35}, "structure": {"cell": {"a": 4.134, "c": 26.373}, "sites": [["Li", "4d", 0, 0.5, 0.25], ["Li", "8g", 0, 0.5, 0.0489], ["Eu", "4e", 0, 0, 0.1446], ["P", "2a", 0, 0, 0], ["P", "4e", 0, 0, 0.3057], ["P", "4e", 0, 0, 0.3899]], "relaxed_in": "r²SCAN", "starting_structure": "a guess, made by putting other elements into another crystal's structure, and relaxing or resizing it with learned potentials"}, "ground_state": {"method": "r²SCAN", "program": "dft", "energy_above_hull_meV_per_atom": 0, "magnetic_order": "ferromagnetic", "kind_of_order_is_decided_in_this_method": false}, "notes_on_the_results": {"notes": ["The plasma frequency is 1.64 eV in the ab plane and 1.06 along c, with a root mean square of 1.47.", "The resistivity times λ is 44.1 × 10⁻¹⁶ Ω m² in the ab plane and 108 along c, with a harmonic mean of 55.0.", "The mean plasma frequency is 1.21 eV for the majority spin and 0.84 eV for the minority spin, which add in squares. In these sums the two spins have 0.20 and 0.06 states per eV and atom, with root-mean-square velocities of 2.19 and 2.76 × 10⁵ m/s. With one relaxation time, the current's spin polarisation is 35%, in favour of the majority spin.", "The remaining notes are on the crystal's structure and ground state.", "The magnetic order is undecided, since the lowest states are too close to rank with confidence."]}, "run_times": {"this_property": ["r²SCAN single point with band energies, 3 runs (13 atoms, 400 k-points, spin-polarised): from 7 s (bands at 45 k-points) to 14 s (bands at 320 k-points) on 16 vCPUs (AMD EPYC), summing to 31 s.", "BoltzTraP2, band interpolation and Boltzmann transport, 2 runs (13 atoms, 18 bands): 4 s (106 irreducible k-points) and 5 s (45 irreducible k-points) on 4 vCPUs (AMD EPYC).", "Together these used 8.9 vCPU-minutes."]}}